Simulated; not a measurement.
{"formula": "PdGe2", "space_group": "Pnnm", "property": "Bader charges", "method": {"name": "r²SCAN, with Bader's analysis of the density", "program": "our DFT code", "known_error": "In our tests on over 100 crystals, our DFT code's and VASP's mean charges of an element differed by 0.01 e in the median, and by about 0.3 e at most, in perchlorates, where our DFT code's match a calculation with all the electrons."}, "notes": ["A Bader charge is not an oxidation state: in a salt it's usually smaller, and in an alloy it also counts how the atoms share the space.", "Our own script averages the atoms' charges, and gives any maximum of the density on a bond between two like atoms of a non-metal or metalloid to those atoms.", "Electrons between the atoms, as in an electride, count as an atom's unless the density has a maximum there."], "values": {"mean_charges_e": {"Pd": -0.48, "Ge": 0.24}, "mean_basin_volumes_Å3": {"Pd": 17.8, "Ge": 17.5}}, "structure": {"cell": {"a": 5.915, "b": 6.146, "c": 2.903}, "sites": [["Pd", "2a", 0, 0, 0], ["Ge", "4g", 0.1705, 0.378, 0]], "relaxed_in": "r²SCAN", "starting_structure": "a calculated one from the Alexandria database"}, "ground_state": {"method": "r²SCAN", "program": "our DFT code", "energy_above_hull_meV_per_atom": 103, "magnetic_order": "none"}, "run_times": {"this_property": ["Our DFT code, r²SCAN single point with Bader charges (6 atoms, 882 k-points): 35 s on 4 vCPUs (AMD EPYC)."]}}